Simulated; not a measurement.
{"formula": "SrPd3Se4", "space_group": "Pm-3n", "property": "band gap", "method": {"name": "HSE06, without phonons or spin–orbit coupling", "program": "dft", "known_error": "In our tests HSE06 closed several narrow gaps, of up to 0.3 eV, and an optical one of 0.75 eV. A zero can also be false where the real crystal has a lower symmetry."}, "notes": ["The calculation keeps the crystal's symmetry, so it could miss a gap that needs orbitals or charges to order, or atoms to pair."], "caution": "The crystal's structure or ground state is in some doubt; see the notes after the results.", "structure": {"cell": {"a": 7.07}, "sites": [["Sr", "2a", 0, 0, 0], ["Pd", "6c", 0.25, 0, 0.5], ["Se", "8e", 0.25, 0.25, 0.25]], "relaxed_in": "r²SCAN", "starting_structure": "a calculated one from the Open Quantum Materials Database"}, "values": {"band_gap_eV": 0.0}, "ground_state": {"method": "r²SCAN", "program": "dft", "energy_above_hull_meV_per_atom": 68, "band_gap_eV": 0.0, "magnetic_order": "none"}, "notes_on_the_results": {"notes": ["The bands touch, cross or nearly do, so any gap is under 0.05 eV.", "The band edges aren't followed once the gap has closed, so how far the bands overlap or have crossed is unknown.", "The remaining notes are on the crystal's structure and ground state.", "The ground state's bands, in r²SCAN, touch or overlap only slightly, and that functional can close a real gap."]}, "run_times": {"this_property": ["HSE06 single point with band energies, 3 runs (16 atoms, 54 k-points): from 25 s to 78 s (both of those: bands at 6 k-points) on 16 vCPUs, summing to 2.6 min.", "HSE06 single point (16 atoms, 54 k-points): 35 s on 16 vCPUs (Intel Xeon).", "Together these used 50 vCPU-minutes."]}}